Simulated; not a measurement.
{"formula": "C3H5N3O8", "space_group": "Cmc2_1", "property": "spin–orbit splittings at the band edges", "method": {"name": "r²SCAN with spin–orbit coupling", "program": "dft", "known_error": "In our tests on 11 semiconductors with no atom heavier than tellurium, r²SCAN's split-off energies were typically 5% under the measured ones (in Carrier and Wei, arXiv:cond-mat/0403409), while its gaps are usually too narrow, and its spin splittings have had only one test against measurement (Sakano et al., arXiv:1205.3005)."}, "notes": ["The bands, and so the gap, were made self-consistent with spin–orbit coupling, with no atom moved.", "Coordinates of k are in the reciprocal axes of the conventional cell.", "The remaining notes are on the crystal's structure and ground state.", "In a crystal of molecules, the gap in r²SCAN+rVV10 was typically 35 to 45% narrower than by G₀W₀ in our tests."], "values": {"r²SCAN_gap_without_the_coupling_eV": 4.06, "r²SCAN_gap_with_the_coupling_eV": 4.06, "valence_top_at": "near k = (1, 0.17, 0.46)", "conduction_bottom_at": "zone-boundary point k = (0, 0, 0.5)", "valence_spin_splitting_meV": 1, "conduction_spin_splitting_meV": 0}, "structure": {"cell": {"a": 13.913, "b": 9.367, "c": 5.669}, "sites": [["C", "4a", 0, 0.2282, 0], ["C", "8b", 0.088, 0.3018, 0.1023], ["H", "4a", 0, 0.1133, 0.0277], ["H", "8b", 0.0888, 0.4142, 0.054], ["H", "8b", 0.087, 0.2917, 0.2935], ["O", "4a", 0, 0.1443, 0.6097], ["O", "4a", 0, 0.3728, 0.6627], ["O", "8b", 0.1587, 0.0668, 0.2616], ["O", "8b", 0.177, 0.2497, 0.0093], ["O", "8b", 0.2088, 0.4064, 0.5618], ["N", "4a", 0, 0.2496, 0.7353], ["N", "8b", 0.2115, 0.1243, 0.1238]], "relaxed_in": "r²SCAN+rVV10", "starting_structure": "a measured one from the Crystallography Open Database"}, "ground_state": {"method": "r²SCAN+rVV10", "program": "dft", "energy_above_hull_meV_per_atom": 747, "magnetic_order": "none"}, "notes_on_the_results": {"notes": ["Without the coupling, neither edge is a threefold level that lies clear of the other bands, so no split-off energy is given.", "Spins at the valence edge: the band's two branches lie within 1 meV of each other. The edge lies 0.121 Å⁻¹ from the zone-boundary point k = (1, 0, 0.5), where time reversal makes them meet, and 3.5 meV higher than the band there. That is more than the splitting, so the edge has been moved by something else, and no linear coefficient describes it.", "Spins at the conduction edge: the band's two branches lie within 1 meV of each other. At the zone-boundary point k = (0, 0, 0.5) the level is fourfold, or nearly, so no one linear coefficient describes it.", "The remaining notes are on the crystal's structure and ground state.", "Its volume ends 7% smaller than in the measured structure from which it began. The calculation leaves out thermal and zero-point expansion."]}, "run_times": {"this_property": ["r²SCAN single point (38 atoms, 32 k-points): 15 s on 4 vCPUs (AMD EPYC).", "r²SCAN single point (38 atoms, 120 k-points): 12 s on 16 vCPUs (AMD EPYC).", "r²SCAN single point with band energies, 2 runs (38 atoms, 32 k-points): 10 s (bands at 31 k-points) and 15 s (bands at 59 k-points) on 16 vCPUs (AMD EPYC).", "r²SCAN+SOC single point with band energies (38 atoms, 32 k-points, with a search for the band edges over many further k-points): 84 s on 16 vCPUs (AMD EPYC).", "Together these used 33 vCPU-minutes."]}}